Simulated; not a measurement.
{"formula": "MgSiO3", "space_group": "R-3", "property": "the elastic constants, and the bulk, shear and Young's moduli", "method": {"name": "small strains, starting from the crystal as relaxed in SCAN", "program": "VASP 6.6.1", "run_in": "SCAN", "as_run": ["VASP strained the relaxed crystal, in SCAN."], "in_general": "The cell is strained slightly along each independent direction, its atoms are relaxed, and the elastic constants are read from the stresses, in the ground state's own method and magnetic order. The moduli are Hill's means for a dense polycrystal at 0 K. They say how a perfect crystal gives at first, and nothing of when it yields or breaks. Our DFT code, VASP or ABINIT gives the forces and stresses, and our own scripts fit the constants to them. Outside our DFT code they also relax the atoms, and they correct VASP's stress for its cutoff."}, "notes": ["VASP strained the relaxed crystal, in SCAN."], "values": {"bulk_modulus_in_GPa": 216, "shear_modulus_in_GPa": 138, "Young's_modulus_in_GPa": 341}, "structure": {"cell": {"a": 4.722, "c": 13.51}, "sites": [["Mg", "6c", 0, 0, 0.1407], ["Si", "6c", 0, 0, 0.3425], ["O", "18f", 0.0115, 0.3805, 0.9262]], "relaxed_in": "SCAN", "starting_structure": "a calculated one from the Materials Project"}, "notes_on_the_results": {"notes": ["Elastic constants in GPa (atoms relaxed under strains of about 1%, x along a and y in the plane of a and b): C₁₁ = 472, C₁₂ = 154, C₁₃ = 83.8, C₃₃ = 380, C₄₄ = 114, C₁₄ = 16.8, C₁₅ = 28.2.", "A polycrystal, by Hill's mean: bulk modulus 216 GPa, shear modulus 138 GPa, Young's modulus 341 GPa, Poisson's ratio 0.24."]}, "run_times": {"this_calculation": ["The learned potential PET-OMat, finite-difference Hessian to precondition DFT's relaxation, 4 runs (10 atoms): 11 to 12 s each on 4 vCPUs (AMD EPYC), summing to 46 s.", "VASP, SCAN relaxation in a fixed cell for the elastic constants, 4 runs (10 atoms, 6×6×6 k-mesh, 3 steps): 2.9 to 4.0 min each on 16 vCPUs, summing to 13 min.", "Together these used 3.6 vCPU-hours."]}}